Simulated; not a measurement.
{"formula": "Co2Pt", "space_group": "Immm", "property": "magnetic ground state among collinear orders", "method": {"name": "r²SCAN", "program": "dft", "known_error": "On metals of V to Ni other than oxides and halides in our tests, it told rightly whether a magnet has a net moment or is an antiferromagnet in 82 of 96, made strong magnets' net moments 14% too large on average, and gave moments to 13 of 22 that have no magnetic order. Its competing phases and elements may have used any of our builds. Put on one zero, their energies agreed within 0.13 meV per atom in nine of ten, but about one magnetic run in fifty ended in another state."}, "notes": ["The moments are spins alone, and a site's is that within a sphere whose radius is about 0.4 of its atom's shortest bond.", "The values with spin–orbit coupling rest on a further run, with no atom moved and the spins started along c. All the others leave it out.", "Moments that are too large can reverse the polarisation's sign, as they do in iron.", "r²SCAN puts the magnetic metals Cr, Fe and Co too low in energy beside many of their compounds, so one that has been made can seem unstable, most of all where that element is among its competing phases.", "In our tests r²SCAN made most magnetic metals' net moments too large, a few by over half. A weak moment can be several times too large, and even a large one may not be real."], "caution": "Some of these results are doubtful; see the notes after them.", "values": {"magnetic_order": "ferromagnetic", "kind_of_order_is_decided_in_this_method": true, "net_moment_μB_per_formula_unit": 4.34, "magnetisation_T": 1.35, "site_moments_μB": {"Co": 2.09, "Pt": 0.41}, "spin_polarisation_at_fermi_level_percent": -72, "with_spin_orbit": {"sizes_of_spin_moments_μB": {"Co": 2.08, "Pt": 0.41}, "net_spin_moment_μB_per_formula_unit": 4.31}, "without_it_on_the_same_k_points": {"sizes_of_spin_moments_μB": {"Co": 2.09, "Pt": 0.41}, "net_spin_moment_μB_per_formula_unit": 4.33}, "list_of_orders": [{"order": "parallel spins", "energy_meV_per_magnetic_atom": 0}, {"order": "spins opposed in none of the Co–Co pairs at 2.52 Å, all at 2.78 Å and all at 5.16 Å", "energy_meV_per_magnetic_atom": 122}, {"order": "spins opposed in half of the Co–Co pairs at 2.52 Å, all at 2.78 Å and none at 5.16 Å", "energy_meV_per_magnetic_atom": 177}, {"order": "spins opposed in half of the Co–Co pairs at 2.52 Å, none at 2.78 Å and none at 5.16 Å", "energy_meV_per_magnetic_atom": 184}, {"order": "spins opposed in all of the Co–Co pairs at 2.52 Å, all at 2.78 Å and all at 5.16 Å", "energy_meV_per_magnetic_atom": 272}]}, "structure": {"cell": {"a": 2.642, "b": 3.575, "c": 7.951}, "sites": [["Co", "4i", 0, 0, 0.3245], ["Pt", "2a", 0, 0, 0]], "relaxed_in": "r²SCAN", "starting_structure": "a calculated one from the Alexandria database"}, "ground_state": {"method": "r²SCAN", "program": "dft", "energy_above_hull_meV_per_atom": 71}, "notes_on_the_results": {"notes": ["By their coarse meshes of k-points, the list's energies can be several meV off.", "The polarisation is averaged over about 0.1 eV, and is negative since it favours the minority spin.", "Another structure of this formula, one from Alexandria in space group Pnma, lies 31 meV per atom below the crystal.", "This is the lowest state found from 13 collinear starts. The list's distances and energies, per Co, are from rougher runs with fewer k-points, on the structure relaxed from parallel spins. One opposed order ends in a cell of another shape, which differs from this one by a strain of up to 28%, and lies 34 meV per Co above this state. That isn't a coupling of the spins. The list leaves out further states, from +201 up."]}}